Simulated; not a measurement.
{"capacitor": "A film of polar (Pca2₁) ZrO₂ (001), 8 cation planes thick, at the polar bulk's lattice, between N-ended VN(111) electrodes", "model": "It's a periodic stack at 0 K, which starts as one domain with abrupt, coherent interfaces, though the search may move their outermost anions. One slab of the electrode joins the film's top to the next image's bottom, which shorts the capacitor. The cell's area is 80.0 Å², each plane has 6 of the film's cations, and the electrodes are strained onto it. Unless a change is named, the film starts stoichiometric, with each face ending in half of a plane of O, one for each outermost cation. Polarisation is counted from the cubic fluorite's, with every O kept between its two planes of cations.", "method": "Plane-wave PAW DFT in VASP 6.6.1 at 520 eV, with 2 irreducible k-points, Gaussian smearing of 0.15 eV and no spin. For each face the learned potential PET-MAD proposed structures, from a basin-hopping search of the registry and the outermost atoms' places, at one orientation of the electrode. Where it found several low ones, they were ranked by three DFT steps each, in a film of 6 cation planes whose middle was held as in the bulk. The whole stack's atoms and its third cell vector were then relaxed in r²SCAN+rVV10, with PET-MAD proposing the steps. Every other method is a single point on that structure. A barrier is the distance from the Fermi level to the film's band edge, extrapolated to its outermost cations along the straight line of the electrostatic potential at its middle's atoms, whose slope is the field. In a polar (001) fluorite that line is fitted with a tail from each face, which falls to 31% a plane, so its field is the one that the middle would have without the faces' distortions. r²SCAN+rVV10's edges are those of a crystal that repeats the film's middle, on a Γ-centred mesh and without spin–orbit coupling. Each other method's edges are those, moved by its difference from r²SCAN+rVV10 in the bulk. r²SCAN+rVV10, PBEsol, LDA and RPBE, whose gaps are too small, are each self-consistent in the whole stack. The values with HSE06's edges keep r²SCAN+rVV10's potential and Fermi level in the stack. The polarisation is the Berry phase of the crystal that repeats the middle, and the displacement field adds the electrons' response to the film's field, by PBEsol's optical permittivity. A layer's offset is null where it lacks a fifth or more of the bulk's anions. A contact is a pair within 1.2 times the sum of its covalent radii, and isn't a bond where anions lie between two metals.", "known_errors": "These ideal interfaces miss our marks against measured ones, which are rough, oxidised and full of defects. Our 52 barriers with HSE06's edges are a mean of 0.6 eV (28%) off, counting three that we couldn't calculate as wholly wrong, and their changes between electrodes 0.47 eV (94%), with 71% of signs right. In GaN the Fermi level always came out too near the valence band, by up to 1.2 eV. In our own tests, HSE06 in the whole stack differed from its edges alone by a mean of 0.15 eV, and by up to 0.7 (25%). An electrode twice as thick moved two stacks' barriers by up to 0.07 eV (3%), and Quantum ESPRESSO matched VASP's PBEsol barriers to a mean of 0.01 eV (under 1%). The barriers' changes on switching also miss our mark. Eight are a mean of 0.7 eV (130%) from measured ones, which is worse than guessing no change. SrRuO₃'s screening length on BaTiO₃ is 2.1 and 3.4 times two measured ones. An electrode twice as thick moved two stacks' changes by 0.05 eV (14 and 10%). Faces of nearly the same energy can have very different barriers, and the search can miss a lower one. Between HfO₂, Hf₀.₅Zr₀.₅O₂ and ZrO₂ on one electrode, beyond the usual shift between those films, 30% of the barriers differed by over 0.25 eV (14% of their mean), and the worst by 2.5 eV, which can reverse the change on switching. So such a difference may come from the face that was found, and not from the film or electrode.", "numerical_checks": "The relaxation took 12 DFT points, and left a largest force of 0.027 eV/Å. With the faces' tails fitted, r²SCAN+rVV10's voltage across the film, as the top's barrier less the bottom's, is 0.87 V, where a plain line gives 0.49. A single point with spin ended with moments of up to 1.32 µB, on V, and an energy 1.004 eV a cell lower. A finer k-mesh moves PBEsol's barriers by up to 0.004 eV (0.1% of its gap), and the voltage across the film from 0.833 to 0.839 V (by 1%). Spin moves r²SCAN+rVV10's barriers by up to 0.064 eV (1.4% of its gap), and the voltage across the film from 0.869 to 0.887 V (by 2%).", "doubts": ["The electrode is strained by up to 5.0%."], "the_film's_bulk": {"lattice": "stress-free", "atoms_in_its_cell": 12, "that_cell's_r²SCAN+rVV10_edges_A": [5.269, 5.059, 5.081], "angles_deg": [90.0, 90.0, 90.0], "gaps_eV": {"r²SCAN+rVV10": 4.39, "PBEsol": 3.83, "LDA": 3.79, "RPBE": 3.93, "TASK": 5.1, "HSE06": 5.53}, "the_polar_phase's_r²SCAN+rVV10_polarisation_across_the_film_uC_per_cm2": 54.3, "its_PBEsol_optical_permittivity": 5.43}, "the_electrodes": {"crystal": "rock-salt VN", "face": "N-ended VN(111)", "r²SCAN+rVV10_bulk_a_b_c_A": [4.097, 4.097, 4.097], "principal_strains_to_fit_the_film_percent": [5.0, 4.8], "atomic_planes": 9, "atoms_in_its_first_plane": {"N": 10}}, "on_switching": {"about": "The downward state is the upward one inverted. Each polarity has its own lowest interfaces, so these include any change in their bonding or registry, which a real electrode may not follow. The effective screening length is ε₀ times the barrier's change over the displacement field's, and is negative where that bonding outweighs the imperfect screening.", "either_electrode": {"electron_barrier_with_the_polarisation_pointing_away_less_towards_it_eV": {"r²SCAN+rVV10": -0.87, "PBEsol": -0.83, "LDA": -0.82, "RPBE": -0.85, "the_methods_agree_in_sign": "yes", "PBEsol_on_a_finer_k-mesh": -0.84, "r²SCAN+rVV10_with_spin": -0.89}, "r²SCAN+rVV10_effective_screening_length_A": -0.059}}, "polarised_upwards": {"outcome": "It stays polar, with 116% of the bulk's polarisation across its middle.", "between_the_outermost_cation_planes_A": 17.58, "barriers_at_the_bottom_and_top_eV": {"HSE06's edges on r²SCAN+rVV10's line-up": {"for_electrons": [2.34, 3.21], "for_holes": [3.25, 2.38]}, "r²SCAN+rVV10": {"for_electrons": [1.93, 2.8], "for_holes": [2.52, 1.65]}, "PBEsol": {"for_electrons": [1.64, 2.48], "for_holes": [2.24, 1.4]}, "LDA": {"for_electrons": [1.64, 2.46], "for_holes": [2.2, 1.38]}, "RPBE": {"for_electrons": [1.69, 2.54], "for_holes": [2.29, 1.45]}, "PBEsol_on_a_finer_k-mesh": {"for_electrons": [1.64, 2.48], "for_holes": [2.24, 1.4]}, "r²SCAN+rVV10_with_spin": {"for_electrons": [1.97, 2.86], "for_holes": [2.47, 1.59]}}, "upward_field_in_the_film_MV_per_cm": {"r²SCAN+rVV10": 4.9, "PBEsol": 4.7, "LDA": 4.7, "RPBE": 4.8}, "r²SCAN+rVV10_in_the_middle": {"upward_polarisation_of_its_structure_at_no_field_uC_per_cm2": 63.2, "upward_displacement_field_uC_per_cm2": 65.6, "strain_across_the_film_percent": -0.7}, "r²SCAN+rVV10_cation_planes_from_the_bottom": {"height_A": [0.0, 2.55, 5.1, 7.63, 10.15, 12.67, 15.15, 17.58], "cations'_offset_above_their_layer's_anions_A": [null, 0.31, 0.33, 0.33, 0.34, 0.35, 0.35, null], "that_offset_in_the_bulk_A": [0.29, 0.29, 0.29, 0.29, 0.29, 0.29, 0.29, 0.29], "states_at_the_Fermi_level_per_eV_and_cation": [0.0069, 0.00033, 2.2e-05, 1.9e-06, 9.1e-06, 0.00012, 0.0019, 0.028], "cations'_mean_Bader_charge_e": [2.63, 2.68, 2.68, 2.68, 2.68, 2.68, 2.68, 2.59]}, "r²SCAN+rVV10_interfaces": {"bottom": {"outermost_cations_to_the_electrode's_first_plane_A": 3.36, "that_plane's_buckling_A": 2.23, "outermost_non-metals'_heights_beyond_those_cations_A": {"O": [1.12, 1.19, 1.26, 1.3, 1.34, 1.38]}, "contacts_from_the_film_to_the_electrode": [{"pair": "O–V", "per_nm2": 7.5, "shortest_and_mean_A": [1.77, 1.91]}, {"pair": "Zr–N", "per_nm2": 2.5, "shortest_and_mean_A": [2.32, 2.39]}, {"pair": "Zr–V", "per_nm2": 16.3, "shortest_and_mean_A": [3.08, 3.57]}], "the_film_is_reconstructed_here": "Its atoms under the outermost cations lie up to 0.8 Å from the bulk's sites.", "Bader_charge_of_the_electrode's_nearer_half_e_per_nm2": 1.53, "outermost_non-metals'_mean_Bader_charges_e": {"O": -1.22}, "search": "PET-MAD relaxed 192 structures, and DFT tried 4. In J/m² over the chosen one they had 0.00, 0.10, 0.14, 0.10 in r²SCAN+rVV10, roughly, and 0.00, 0.15, 0.17, 0.18 on PET-MAD."}, "top": {"outermost_cations_to_the_electrode's_first_plane_A": 1.95, "that_plane's_buckling_A": 1.2, "outermost_non-metals'_heights_beyond_those_cations_A": {"O": [-0.42, -0.37, 0.09, 0.35, 0.48, 1.26]}, "contacts_from_the_film_to_the_electrode": [{"pair": "O–V", "per_nm2": 6.3, "shortest_and_mean_A": [1.92, 1.96]}, {"pair": "Zr–N", "per_nm2": 16.3, "shortest_and_mean_A": [2.16, 2.42]}, {"pair": "Zr–V", "per_nm2": 26.3, "shortest_and_mean_A": [2.99, 3.37]}], "the_film_is_reconstructed_here": "Its atoms under the outermost cations lie up to 0.9 Å from the bulk's sites.", "Bader_charge_of_the_electrode's_nearer_half_e_per_nm2": -2.82, "outermost_non-metals'_mean_Bader_charges_e": {"O": -1.24}, "search": "PET-MAD relaxed 192 structures, and DFT tried 4. In J/m² over the chosen one they had 0.00, 0.02, 0.01, 0.01 in r²SCAN+rVV10, roughly, and 0.00, 0.01, 0.01, 0.06 on PET-MAD."}}, "r²SCAN+rVV10_structure": {"formula": "O96Zr48N50V40", "cell_A": [[5.269, 0.0, 0.0], [0.0, 15.177, 0.0], [0.757, -1.533, 32.031]], "only_these_atoms_are_printed": "those from 0.7 Å inside the outermost cations' planes to 3.7 Å outside", "atoms_x_y_z_A": "N 4.56 8.35 -3.69; N 4.64 2.35 -3.68; N 4.61 5.32 -3.58; N 1.99 3.77 -3.56; N 2.02 1.01 -3.54; N 4.20 14.61 -3.52; N 1.94 6.84 -3.39; N 0.31 11.94 -3.31; V 3.73 6.83 -3.14; V 3.72 3.80 -3.13; V 1.05 8.44 -3.12; V 5.16 13.41 -2.55; V 2.77 15.10 -2.48; N 1.27 14.19 -1.57; O 3.93 6.74 -1.38; O 0.95 8.77 -1.34; O 3.79 3.84 -1.30; O 3.93 13.30 -1.26; O 3.52 0.93 -1.19; O 3.53 9.44 -1.12; Zr 2.57 7.99 -0.10; Zr 5.12 0.00 -0.04; Zr 5.04 10.04 -0.03; Zr 4.84 5.34 -0.01; Zr 2.74 2.62 0.06; Zr 2.45 12.85 0.11; O 0.93 1.61 0.38; O 0.71 11.85 0.50; O 0.77 6.76 0.65; O 2.08 1.76 17.15; O 4.68 0.65 17.21; Zr 0.21 2.51 17.43; Zr 2.49 10.29 17.46; Zr 2.72 4.80 17.52; Zr 2.79 15.15 17.55; Zr 5.24 7.52 17.66; O 4.74 5.49 17.66; Zr 0.07 12.87 17.86; O 1.95 6.72 17.93; O 4.24 11.11 18.06; O 1.21 4.10 18.83; N 1.16 11.49 19.23; N 1.00 14.30 19.36; N 3.67 13.08 19.36; N 0.62 1.84 19.44; N 0.77 8.57 19.44; N 3.19 9.50 19.45; N 3.76 3.69 19.47; V 4.96 5.07 19.53; N 4.06 6.81 19.56; N 3.33 0.70 19.57; V 2.22 7.28 19.76; V 4.24 11.14 20.06; V 1.63 10.13 20.32; V 1.47 0.64 20.33; V 2.18 12.94 20.38; N 1.22 5.90 20.43; V 4.22 1.95 20.44; V 4.44 8.40 20.63; V 2.01 4.06 20.68; V 4.48 14.34 20.69"}}, "notes_on_the_results": {"doubts": ["In this stack, the bottom electrode's planes 1 and 2, counted from the film, rearranged, with atoms up to 1.2 Å (rms) from its crystal's sites.", "In this stack, the top electrode's planes 1 and 2, counted from the film, rearranged, with atoms up to 0.5 Å (rms) from its crystal's sites."]}, "run_times": ["r²SCAN+rVV10 relaxation of the film's bulk crystal in VASP (12 atoms): 608 s on 32 vCPUs (AMD EPYC).", "r²SCAN+rVV10, PBEsol, LDA, RPBE, TASK band edges of the film's bulk crystal in VASP (12 atoms): 92 s on 32 vCPUs (AMD EPYC).", "HSE06 band edges of the film's bulk crystal in VASP (12 atoms): 2,387 s on 32 vCPUs (AMD EPYC).", "r²SCAN+rVV10 Berry phases and PBEsol optical permittivity of the film's bulk crystal in VASP (12 atoms): 736 s on 32 vCPUs (AMD EPYC).", "r²SCAN+rVV10 relaxation of an electrode's bulk crystal in VASP (8 atoms): 736 s on 16 vCPUs (AMD EPYC).", "search for an interface's structure with the learned potential PET-MAD, 2 runs (162 atoms): 1,052 to 1,441 s each on 32 vCPUs (AMD EPYC).", "first relaxation of a capacitor with the learned potential PET-MAD, 8 runs (198 to 234 atoms): 37 to 96 s each on 8 vCPUs (AMD EPYC).", "r²SCAN+rVV10 relaxation of a capacitor in VASP, with steps from PET-MAD, 9 runs (198 to 234 atoms): 3,635 to 10,020 s each on 32 vCPUs (AMD EPYC, Intel Xeon).", "r²SCAN+rVV10 single point of a capacitor in VASP, with Bader charges by critic2 (234 atoms): 2,022 s on 32 vCPUs (AMD EPYC).", "PBEsol, LDA, RPBE single points of a capacitor in VASP (234 atoms): 2,345 s on 32 vCPUs (AMD EPYC).", "PBEsol single point of a capacitor in VASP (234 atoms): 2,645 s on 32 vCPUs (AMD EPYC).", "r²SCAN+rVV10 single point of a capacitor with spin in VASP (234 atoms): 6,521 s on 32 vCPUs (Intel Xeon).", "single points of a capacitor in VASP, with no result: 4,005 s on 32 vCPUs (AMD EPYC).", "r²SCAN+rVV10 band edges and Berry phase of a crystal that repeats the film's middle in VASP (12 atoms): 166 s on 32 vCPUs (AMD EPYC)."]}